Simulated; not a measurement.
{"formula": "CuC3N3H4Cl", "space_group": "P-1", "property": "infrared spectrum", "method": {"name": "r²SCAN+rVV10, from the harmonic vibrations at Γ and the Born charges, with the response to a field in r²SCAN", "program": "dft", "known_error": "In our tests of r²SCAN on 200 measured infrared and Raman lines of 41 crystals, half of the frequencies were within 1.6% and nine in ten within 7%, soft ones worst, but no intensity was compared with a measurement."}, "notes": ["By symmetry, the optical modes are 36Ag, seen in Raman spectra alone; and 33Au, seen in infrared spectra alone.", "Only a few kinds of bond are examined in naming a mode's motion, so it may also stretch others.", "The lines are at their harmonic, transverse frequencies. Stability away from Γ wasn't calculated. Intensities are areas, averaged over directions and for a mole of the formula as it's written. A relative one has the largest as 100, and is null where symmetry forbids the line. Only the main shares of the kinetic energy are given.", "Harmonic stretches of bonds to H lie several per cent above the real ones.", "The remaining notes are on the crystal's structure and ground state.", "r²SCAN binds monovalent Cu in halides too weakly against divalent Cu and the metal, by 0.3 to 0.5 eV for each Cu atom in our tests against measurement. So it makes the real CuCl, CuBr and CuI unstable, and halides with less Cu too stable.", "r²SCAN+rVV10 puts Cu's and Ag's filled d levels too high, so such a compound's gap is typically 0.6 to 1.1 eV too narrow, and can close."], "structure": {"cell": {"a": 6.503, "b": 6.576, "c": 6.653, "alpha": 81.19, "beta": 66.52, "gamma": 87.49}, "sites": [["Cu", "2i", 0.0062, 0.2683, 0.4738], ["C", "2i", 0.2579, 0.8032, 0.7881], ["C", "2i", 0.3009, 0.1343, 0.7116], ["C", "2i", 0.456, 0.0472, 0.1063], ["N", "2i", 0.1222, 0.8714, 0.6906], ["N", "2i", 0.1487, 0.0843, 0.6436], ["N", "2i", 0.3739, 0.9626, 0.8023], ["H", "2i", 0.28, 0.6453, 0.8477], ["H", "2i", 0.3065, 0.9628, 0.2288], ["H", "2i", 0.3665, 0.2874, 0.6928], ["H", "2i", 0.4163, 0.2088, 0.077], ["Cl", "2i", 0.2804, 0.533, 0.2952]], "relaxed_in": "r²SCAN+rVV10", "starting_structure": "a measured one from the Crystallography Open Database"}, "values": {"infrared_active_lines": 33, "strongest_line_cm-1": 1195, "its_intensity_km_per_mol": 153, "total_intensity_km_per_mol": 1015, "highest_polar_longitudinal_frequency_cm-1": 3260, "lines": [{"frequency_cm-1": 57, "symmetry": "Ag", "relative_intensity": null, "raman_active": true, "kinetic_energy": "Cl 65%"}, {"frequency_cm-1": 65, "symmetry": "Ag", "relative_intensity": null, "raman_active": true, "kinetic_energy": "Cu 70%, Cl 16%"}, {"frequency_cm-1": 78, "symmetry": "Au", "relative_intensity": 10, "raman_active": false, "kinetic_energy": "Cl 75%, Cu 18%"}, {"frequency_cm-1": 96, "symmetry": "Ag", "relative_intensity": null, "raman_active": true, "kinetic_energy": "Cu 53%, C 18%, N 18%"}, {"frequency_cm-1": 100, "symmetry": "Au", "relative_intensity": 1, "raman_active": false, "kinetic_energy": "Cu 38%, C 31%, N 22%"}, {"frequency_cm-1": 111, "symmetry": "Ag", "relative_intensity": null, "raman_active": true, "kinetic_energy": "Cu 33%, C 26%, N 18%"}, {"frequency_cm-1": 115, "symmetry": "Ag", "relative_intensity": null, "raman_active": true, "kinetic_energy": "Cu 39%, C 32%, N 15%"}, {"frequency_cm-1": 121, "symmetry": "Ag", "relative_intensity": null, "raman_active": true, "kinetic_energy": "N 42%, C 24%, Cl 17%", "motion": "turns C₆H₈N₆ groups"}, {"frequency_cm-1": 132, "symmetry": "Au", "relative_intensity": 2, "raman_active": false, "kinetic_energy": "C 50%, N 24%", "motion": "bends C₆H₈N₆ groups"}, {"frequency_cm-1": 159, "symmetry": "Au", "relative_intensity": 36, "raman_active": false, "kinetic_energy": "Cu 33%, Cl 31%, C 16%"}, {"frequency_cm-1": 161, "symmetry": "Au", "relative_intensity": 20, "raman_active": false, "kinetic_energy": "Cu 29%, C 28%, N 19%"}, {"frequency_cm-1": 186, "symmetry": "Ag", "relative_intensity": null, "raman_active": true, "kinetic_energy": "Cl 61%"}, {"frequency_cm-1": 188, "symmetry": "Au", "relative_intensity": 3, "raman_active": false, "kinetic_energy": "N 43%, Cl 32%, C 18%"}, {"frequency_cm-1": 189, "symmetry": "Ag", "relative_intensity": null, "raman_active": true, "kinetic_energy": "Cu 25%, C 23%, Cl 22%"}, {"frequency_cm-1": 204, "symmetry": "Au", "relative_intensity": 48, "raman_active": false, "kinetic_energy": "Cl 57%, C 18%"}, {"frequency_cm-1": 216, "symmetry": "Ag", "relative_intensity": null, "raman_active": true, "kinetic_energy": "N 41%, Cu 23%, C 19%"}, {"frequency_cm-1": 228, "symmetry": "Au", "relative_intensity": 0, "raman_active": false, "kinetic_energy": "N 44%, C 26%, Cl 18%", "motion": "bends C₆H₈N₆ groups"}, {"frequency_cm-1": 235, "symmetry": "Ag", "relative_intensity": null, "raman_active": true, "kinetic_energy": "Cl 73%"}, {"frequency_cm-1": 245, "symmetry": "Au", "relative_intensity": 2, "raman_active": false, "kinetic_energy": "Cu 45%, N 28%, C 21%"}, {"frequency_cm-1": 254, "symmetry": "Ag", "relative_intensity": null, "raman_active": true, "kinetic_energy": "N 64%", "motion": "bends C₆H₈N₆ groups"}, {"frequency_cm-1": 340, "symmetry": "Ag", "relative_intensity": null, "raman_active": true, "kinetic_energy": "N 38%, C 33%, H 28%", "motion": "bends C₆H₈N₆ groups"}, {"frequency_cm-1": 361, "symmetry": "Au", "relative_intensity": 0, "raman_active": false, "kinetic_energy": "C 46%, N 33%, H 20%", "motion": "bends C₆H₈N₆ groups"}, {"frequency_cm-1": 364, "symmetry": "Ag", "relative_intensity": null, "raman_active": true, "kinetic_energy": "N 46%, C 39%", "motion": "bends C₆H₈N₆ groups"}, {"frequency_cm-1": 420, "symmetry": "Au", "relative_intensity": 0, "raman_active": false, "kinetic_energy": "C 52%, H 24%, N 23%", "motion": "bends C₆H₈N₆ groups"}, {"frequency_cm-1": 637, "symmetry": "Ag", "relative_intensity": null, "raman_active": true, "kinetic_energy": "N 38%, C 33%, H 29%", "motion": "bends C₆H₈N₆ groups"}, {"frequency_cm-1": 639, "symmetry": "Au", "relative_intensity": 54, "raman_active": false, "kinetic_energy": "N 44%, H 32%, C 24%", "motion": "bends C₆H₈N₆ groups"}, {"frequency_cm-1": 680, "symmetry": "Ag", "relative_intensity": null, "raman_active": true, "kinetic_energy": "N 74%, C 16%", "motion": "bends C₆H₈N₆ groups"}, {"frequency_cm-1": 681, "symmetry": "Au", "relative_intensity": 2, "raman_active": false, "kinetic_energy": "N 73%, C 19%", "motion": "bends C₆H₈N₆ groups"}, {"frequency_cm-1": 698, "symmetry": "Au", "relative_intensity": 0, "raman_active": false, "kinetic_energy": "C 64%, N 25%", "motion": "bends C₆H₈N₆ groups"}, {"frequency_cm-1": 778, "symmetry": "Au", "relative_intensity": 9, "raman_active": false, "kinetic_energy": "H 85%", "motion": "bends C₆H₈N₆ groups"}, {"frequency_cm-1": 805, "symmetry": "Ag", "relative_intensity": null, "raman_active": true, "kinetic_energy": "H 47%, C 43%", "motion": "bends C₆H₈N₆ groups"}, {"frequency_cm-1": 814, "symmetry": "Au", "relative_intensity": 24, "raman_active": false, "kinetic_energy": "H 67%, C 29%", "motion": "bends C₆H₈N₆ groups"}, {"frequency_cm-1": 820, "symmetry": "Ag", "relative_intensity": null, "raman_active": true, "kinetic_energy": "H 42%, C 42%, N 16%", "motion": "bends C₆H₈N₆ groups"}, {"frequency_cm-1": 862, "symmetry": "Au", "relative_intensity": 16, "raman_active": false, "kinetic_energy": "H 72%, C 24%", "motion": "bends C₆H₈N₆ groups"}, {"frequency_cm-1": 866, "symmetry": "Ag", "relative_intensity": null, "raman_active": true, "kinetic_energy": "H 68%, C 26%", "motion": "bends C₆H₈N₆ groups"}, {"frequency_cm-1": 973, "symmetry": "Au", "relative_intensity": 2, "raman_active": false, "kinetic_energy": "N 83%", "motion": "stretches N–N"}, {"frequency_cm-1": 982, "symmetry": "Ag", "relative_intensity": null, "raman_active": true, "kinetic_energy": "N 84%", "motion": "stretches N–N"}, {"frequency_cm-1": 995, "symmetry": "Ag", "relative_intensity": null, "raman_active": true, "kinetic_energy": "N 72%, C 25%", "motion": "bends C₆H₈N₆ groups"}, {"frequency_cm-1": 1008, "symmetry": "Au", "relative_intensity": 2, "raman_active": false, "kinetic_energy": "N 70%, C 26%", "motion": "bends C₆H₈N₆ groups"}, {"frequency_cm-1": 1065, "symmetry": "Ag", "relative_intensity": null, "raman_active": true, "kinetic_energy": "C 64%, H 34%"}, {"frequency_cm-1": 1078, "symmetry": "Ag", "relative_intensity": null, "raman_active": true, "kinetic_energy": "C 59%, H 37%", "motion": "bends C₆H₈N₆ groups"}, {"frequency_cm-1": 1096, "symmetry": "Au", "relative_intensity": 32, "raman_active": false, "kinetic_energy": "C 61%, H 29%", "motion": "bends C₆H₈N₆ groups"}, {"frequency_cm-1": 1102, "symmetry": "Ag", "relative_intensity": null, "raman_active": true, "kinetic_energy": "C 63%, H 26%", "motion": "bends C₆H₈N₆ groups"}, {"frequency_cm-1": 1187, "symmetry": "Au", "relative_intensity": 5, "raman_active": false, "kinetic_energy": "H 77%, N 18%", "motion": "bends C₆H₈N₆ groups"}, {"frequency_cm-1": 1194, "symmetry": "Ag", "relative_intensity": null, "raman_active": true, "kinetic_energy": "H 52%, N 33%", "motion": "bends C₆H₈N₆ groups"}, {"frequency_cm-1": 1195, "symmetry": "Au", "relative_intensity": 100, "raman_active": false, "kinetic_energy": "H 48%, N 35%, C 17%", "motion": "bends C₆H₈N₆ groups"}, {"frequency_cm-1": 1203, "symmetry": "Ag", "relative_intensity": null, "raman_active": true, "kinetic_energy": "H 71%, N 20%", "motion": "bends C₆H₈N₆ groups"}, {"frequency_cm-1": 1223, "symmetry": "Au", "relative_intensity": 18, "raman_active": false, "kinetic_energy": "H 59%, C 26%", "motion": "bends C₆H₈N₆ groups"}, {"frequency_cm-1": 1299, "symmetry": "Ag", "relative_intensity": null, "raman_active": true, "kinetic_energy": "H 59%, C 26%", "motion": "bends C₆H₈N₆ groups"}, {"frequency_cm-1": 1341, "symmetry": "Au", "relative_intensity": 30, "raman_active": false, "kinetic_energy": "H 71%, C 21%", "motion": "bends C₆H₈N₆ groups"}, {"frequency_cm-1": 1365, "symmetry": "Au", "relative_intensity": 24, "raman_active": false, "kinetic_energy": "N 63%, C 28%", "motion": "stretches C–N"}, {"frequency_cm-1": 1366, "symmetry": "Ag", "relative_intensity": null, "raman_active": true, "kinetic_energy": "N 65%, C 31%", "motion": "stretches C–N"}, {"frequency_cm-1": 1395, "symmetry": "Ag", "relative_intensity": null, "raman_active": true, "kinetic_energy": "H 73%, C 21%", "motion": "bends C₆H₈N₆ groups"}, {"frequency_cm-1": 1419, "symmetry": "Ag", "relative_intensity": null, "raman_active": true, "kinetic_energy": "H 44%, N 31%, C 25%"}, {"frequency_cm-1": 1420, "symmetry": "Au", "relative_intensity": 14, "raman_active": false, "kinetic_energy": "N 38%, H 32%, C 29%", "motion": "stretches C–N antisymmetrically"}, {"frequency_cm-1": 1458, "symmetry": "Ag", "relative_intensity": null, "raman_active": true, "kinetic_energy": "H 69%, C 22%", "motion": "bends C₆H₈N₆ groups"}, {"frequency_cm-1": 1466, "symmetry": "Au", "relative_intensity": 26, "raman_active": false, "kinetic_energy": "H 83%", "motion": "bends C₆H₈N₆ groups"}, {"frequency_cm-1": 1484, "symmetry": "Ag", "relative_intensity": null, "raman_active": true, "kinetic_energy": "N 37%, C 35%, H 27%", "motion": "stretches C–N"}, {"frequency_cm-1": 1491, "symmetry": "Au", "relative_intensity": 19, "raman_active": false, "kinetic_energy": "N 43%, C 38%, H 19%", "motion": "stretches C–N"}, {"frequency_cm-1": 1548, "symmetry": "Au", "relative_intensity": 26, "raman_active": false, "kinetic_energy": "C 50%, N 30%, H 21%", "motion": "stretches C–N antisymmetrically"}, {"frequency_cm-1": 1555, "symmetry": "Ag", "relative_intensity": null, "raman_active": true, "kinetic_energy": "C 48%, N 29%, H 23%", "motion": "stretches C–N antisymmetrically"}, {"frequency_cm-1": 3021, "symmetry": "Ag", "relative_intensity": null, "raman_active": true, "kinetic_energy": "H 94%", "motion": "stretches C–H"}, {"frequency_cm-1": 3039, "symmetry": "Au", "relative_intensity": 7, "raman_active": false, "kinetic_energy": "H 94%", "motion": "stretches C–H symmetrically"}, {"frequency_cm-1": 3104, "symmetry": "Ag", "relative_intensity": null, "raman_active": true, "kinetic_energy": "H 91%", "motion": "stretches C–H antisymmetrically"}, {"frequency_cm-1": 3122, "symmetry": "Au", "relative_intensity": 18, "raman_active": false, "kinetic_energy": "H 91%", "motion": "stretches C–H antisymmetrically"}, {"frequency_cm-1": 3222, "symmetry": "Au", "relative_intensity": 78, "raman_active": false, "kinetic_energy": "H 91%", "motion": "stretches C–H"}, {"frequency_cm-1": 3222, "symmetry": "Ag", "relative_intensity": null, "raman_active": true, "kinetic_energy": "H 91%", "motion": "stretches C–H"}, {"frequency_cm-1": 3259, "symmetry": "Ag", "relative_intensity": null, "raman_active": true, "kinetic_energy": "H 91%", "motion": "stretches C–H"}, {"frequency_cm-1": 3259, "symmetry": "Au", "relative_intensity": 32, "raman_active": false, "kinetic_energy": "H 91%", "motion": "stretches C–H"}]}, "ground_state": {"method": "r²SCAN+rVV10", "program": "dft", "energy_above_hull_meV_per_atom": 238, "magnetic_order": "none"}, "notes_on_the_results": {"notes": ["The Born charges, as means over directions and each element's atoms, are 0.65 for Cu, 0.29 for C, −0.36 for N, 0.17 for H and −1.11 for Cl. A line's dipole needn't follow from the mean Born charges, since their principal values run from 0.08 to 1.02 for Cu, from −0.13 to 0.93 for C, from −1.22 to 0.23 for N and from −1.33 to −0.75 for Cl.", "The remaining notes are on the crystal's structure and ground state.", "Its volume ends 6% smaller than in the measured structure from which it began. The calculation leaves out thermal and zero-point expansion."]}, "run_times": {"this_property": ["r²SCAN+rVV10 finite-difference Γ-point phonons with their ground state (24 atoms, 60 k-points): 3.5 min on 16 vCPUs (AMD EPYC).", "r²SCAN DFPT permittivity and Born charges with their ground state (24 atoms, 60 k-points, further k-points of its own for the field's response): 23 s on 16 vCPUs (Intel Xeon).", "Together these used 62 vCPU-minutes."]}}